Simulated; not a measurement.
{"material": "monolayer Sb₂Te₃ on Co(10-10)", "family": "contacts to monolayer semiconductors", "design": {"channel": "Sb2Te3", "contact": "Co", "face": "(10-10)"}, "method": "r²SCAN+rVV10 with PAW at 420 eV and 0.1 eV of Gaussian smearing relaxes one sheet on a slab at least 6.5 Å thick, from a structure that the learned potential PET-MAD has chosen and relaxed. A metal's values are the mean of two thicknesses. The free sheet's band edges are HSE06's, with spin–orbit shifts from r²SCAN in VASP.", "check_against_measurements": {"summary": "Against published spectra of 18 monolayers on clean conductors (such as those of Bruix et al.), hole barriers were 0.20 eV off (root mean square, and 0.64 at worst), and the change from one channel to another 0.13 eV off, while three monolayer transistors' electron barriers (Xing et al. and Liu et al.) were 0.16 to 0.63 eV under the calculated ones. The change from one contact to another is much less sure: in those spectra it was 0.23 eV off, no better than predicting no change (0.20), and in devices, mostly of thicker flakes that were calculated as one sheet, it was 0.34 eV off against 0.42, a gain that rests on one laboratory's series, with only 5 of 14 large calculated changes measured at half their size or more. One more measured contact gave no result, as its relaxation didn't settle. A later comparison, with one spectrum each of MoSSe, WSSe, PtTe₂, phosphorene, arsenene and PbI₂ (such as that of Sakano et al.), was worse: their hole barriers were 0.38 eV off (0.73 for phosphorene), and a change of channel 0.41 eV, against 0.73 for predicting none. Beyond those, only the dichalcogenides of Mo and W, PtSe₂, InSe and GaSe were compared. The other properties, the metallic compounds and most of the other contacts weren't.", "properties": {"electron barrier": {"bar": "missed, with an error of 0.23 eV in a change of contact in spectra, against 0.20 for predicting no change, though it met the bar in devices and, over all the spectra, for a change of channel", "least_change_taken_as_resolved": "0.45 eV"}, "hole barrier": {"bar": "missed, with an error of 0.23 eV in a change of contact in spectra, against 0.20 for predicting no change, though it met the bar in devices and, over all the spectra, for a change of channel", "least_change_taken_as_resolved": "0.45 eV"}}, "failed": {"a barrier's change between two contacts, against spectra": "an error in a change of 0.23 eV, against a bar of 0.40 and 0.20 for predicting no change, though it beat that against devices"}}, "no_result": "The atoms were still rearranging after 12 steps of relaxation.", "run_times": ["starting structure from the learned potential PET-MAD, 2 runs (144 to 170 atoms): 214 to 251 s each on 16 vCPUs (AMD EPYC).", "r²SCAN+rVV10 relaxation in our DFT code, 6 runs (144 to 170 atoms): 5,412 to 6,885 s each on 60 vCPUs (AMD EPYC, Intel Xeon)."]}